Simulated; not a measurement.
{"formula": "ScGa7N8", "space_group": "Cm", "property": "Raman spectrum", "method": {"name": "harmonic modes at Γ, from force constants, Born charges and Raman tensors by perturbation theory in r²SCAN, with Placzek's formula for a powder's areas at 532 nm and 300 K, off resonance", "program": "The DFT code, with our own scripts for the modes, their symmetries and their areas", "known_error": "In our tests on 40 insulators, half of 110 measured Raman lines were met within 1.4%, and nine in ten within 7%; the line of largest area was the one that is measured strongest in 8 of 10 crystals (whose spectra we took from memory), and no efficiency was set against a measured one."}, "notes": ["Strongest means of largest area. Widths aren't calculated, and a narrow line may stand taller.", "Only a few kinds of bond are examined in naming a mode's motion, so it may also stretch others.", "The remaining notes are on the crystal's structure and ground state.", "The gap in r²SCAN is typically 20 to 30% too narrow, by our tests."], "caution": "Some of these results are doubtful; see the notes after them.", "values": {"lines_allowed_by_symmetry": 45, "strongest_line_cm-1": 711, "strongest_line_percent_of_area": 11, "strongest_line_efficiency_1e-9_per_cm_per_sr": 28, "total_efficiency_1e-9_per_cm_per_sr": 270, "lines": [{"frequency_cm-1": 135, "symmetry": "A″", "area_percent_of_strongest": 5, "kinetic_energy_and_motion": "Ga 85%"}, {"frequency_cm-1": 141, "symmetry": "A′", "area_percent_of_strongest": 10, "kinetic_energy_and_motion": "Ga 79%"}, {"frequency_cm-1": 143, "symmetry": "A″", "area_percent_of_strongest": 13, "kinetic_energy_and_motion": "Ga 76%"}, {"frequency_cm-1": 159, "symmetry": "A′", "area_percent_of_strongest": 10, "kinetic_energy_and_motion": "Ga 64%, Sc 24%"}, {"frequency_cm-1": 167, "symmetry": "A″", "area_percent_of_strongest": 3, "kinetic_energy_and_motion": "Ga 89%"}, {"frequency_cm-1": 167, "symmetry": "A′", "area_percent_of_strongest": 8, "kinetic_energy_and_motion": "Ga 91%"}, {"frequency_cm-1": 169, "symmetry": "A″", "area_percent_of_strongest": 3, "kinetic_energy_and_motion": "Ga 92%"}, {"frequency_cm-1": 169, "symmetry": "A′", "area_percent_of_strongest": 10, "kinetic_energy_and_motion": "Ga 86%"}, {"frequency_cm-1": 171, "symmetry": "A″", "area_percent_of_strongest": 4, "kinetic_energy_and_motion": "Ga 88%"}, {"frequency_cm-1": 177, "symmetry": "A″", "area_percent_of_strongest": "<1", "kinetic_energy_and_motion": "Ga 83%"}, {"frequency_cm-1": 180, "symmetry": "A′", "area_percent_of_strongest": 3, "kinetic_energy_and_motion": "Ga 70%, Sc 20%"}, {"frequency_cm-1": 186, "symmetry": "A′", "area_percent_of_strongest": 3, "kinetic_energy_and_motion": "Ga 77%"}, {"frequency_cm-1": 198, "symmetry": "A″", "area_percent_of_strongest": 2, "kinetic_energy_and_motion": "Ga 78%"}, {"frequency_cm-1": 238, "symmetry": "A′", "area_percent_of_strongest": "<1", "kinetic_energy_and_motion": "Ga 82%"}, {"frequency_cm-1": 300, "symmetry": "A′", "area_percent_of_strongest": 3, "kinetic_energy_and_motion": "Ga 95%"}, {"frequency_cm-1": 315, "symmetry": "A′", "area_percent_of_strongest": 11, "kinetic_energy_and_motion": "Ga 92%"}, {"frequency_cm-1": 325, "symmetry": "A′", "area_percent_of_strongest": 5, "kinetic_energy_and_motion": "Ga 98%"}, {"frequency_cm-1": 329, "symmetry": "A″", "area_percent_of_strongest": 4, "kinetic_energy_and_motion": "Ga 99%"}, {"frequency_cm-1": 342, "symmetry": "A′", "area_percent_of_strongest": 25, "kinetic_energy_and_motion": "Ga 69%, Sc 25%"}, {"frequency_cm-1": 352, "symmetry": "A′", "area_percent_of_strongest": 8, "kinetic_energy_and_motion": "Ga 68%, Sc 29%"}, {"frequency_cm-1": 359, "symmetry": "A″", "area_percent_of_strongest": 16, "kinetic_energy_and_motion": "Ga 63%, Sc 31%"}, {"frequency_cm-1": 509, "symmetry": "A′", "area_percent_of_strongest": 86, "kinetic_energy_and_motion": "N 84%, Ga 15%; stretches Ga–N"}, {"frequency_cm-1": 528, "symmetry": "A′", "area_percent_of_strongest": 50, "kinetic_energy_and_motion": "N 85%, Ga 15%; stretches Ga–N"}, {"frequency_cm-1": 529, "symmetry": "A″", "area_percent_of_strongest": 53, "kinetic_energy_and_motion": "N 85%; stretches Ga–N"}, {"frequency_cm-1": 542, "symmetry": "A″", "area_percent_of_strongest": 30, "kinetic_energy_and_motion": "N 88%; stretches Ga–N"}, {"frequency_cm-1": 549, "symmetry": "A′", "area_percent_of_strongest": 57, "kinetic_energy_and_motion": "N 90%; stretches Ga–N"}, {"frequency_cm-1": 558, "symmetry": "A″", "area_percent_of_strongest": 24, "kinetic_energy_and_motion": "N 90%; stretches Ga–N"}, {"frequency_cm-1": 559, "symmetry": "A′", "area_percent_of_strongest": 19, "kinetic_energy_and_motion": "N 90%; stretches Ga–N"}, {"frequency_cm-1": 563, "symmetry": "A′", "area_percent_of_strongest": 9, "kinetic_energy_and_motion": "N 91%; stretches Ga–N"}, {"frequency_cm-1": 564, "symmetry": "A″", "area_percent_of_strongest": 10, "kinetic_energy_and_motion": "N 91%; stretches Ga–N"}, {"frequency_cm-1": 576, "symmetry": "A′", "area_percent_of_strongest": 57, "kinetic_energy_and_motion": "N 89%; stretches Ga–N"}, {"frequency_cm-1": 581, "symmetry": "A″", "area_percent_of_strongest": 17, "kinetic_energy_and_motion": "N 91%; stretches Ga–N"}, {"frequency_cm-1": 586, "symmetry": "A″", "area_percent_of_strongest": 13, "kinetic_energy_and_motion": "N 91%; stretches Ga–N"}, {"frequency_cm-1": 592, "symmetry": "A′", "area_percent_of_strongest": 30, "kinetic_energy_and_motion": "N 88%; stretches Ga–N"}, {"frequency_cm-1": 592, "symmetry": "A″", "area_percent_of_strongest": 17, "kinetic_energy_and_motion": "N 91%; stretches Ga–N"}, {"frequency_cm-1": 598, "symmetry": "A′", "area_percent_of_strongest": 44, "kinetic_energy_and_motion": "N 83%, Sc 15%; stretches Sc–N and Ga–N"}, {"frequency_cm-1": 606, "symmetry": "A″", "area_percent_of_strongest": 56, "kinetic_energy_and_motion": "N 82%, Sc 17%; stretches Sc–N"}, {"frequency_cm-1": 625, "symmetry": "A′", "area_percent_of_strongest": 33, "kinetic_energy_and_motion": "N 95%; stretches Ga–N"}, {"frequency_cm-1": 658, "symmetry": "A′", "area_percent_of_strongest": 6, "kinetic_energy_and_motion": "N 97%; stretches Ga–N"}, {"frequency_cm-1": 663, "symmetry": "A″", "area_percent_of_strongest": 11, "kinetic_energy_and_motion": "N 99%; stretches Ga–N"}, {"frequency_cm-1": 666, "symmetry": "A′", "area_percent_of_strongest": 10, "kinetic_energy_and_motion": "N 99%; stretches Ga–N"}, {"frequency_cm-1": 675, "symmetry": "A′", "area_percent_of_strongest": 13, "kinetic_energy_and_motion": "N 98%; stretches Ga–N"}, {"frequency_cm-1": 681, "symmetry": "A″", "area_percent_of_strongest": 25, "kinetic_energy_and_motion": "N 99%; stretches Ga–N"}, {"frequency_cm-1": 682, "symmetry": "A′", "area_percent_of_strongest": 26, "kinetic_energy_and_motion": "N 98%; stretches Ga–N"}, {"frequency_cm-1": 711, "symmetry": "A′", "area_percent_of_strongest": 100, "kinetic_energy_and_motion": "N 99%; stretches Sc–N"}], "optical_modes_by_where_symmetry_allows_them": {"Raman and infrared": "26A′ + 19A″"}, "mean_electronic_permittivity": 5.61}, "structure": {"cell": {"a": 10.434, "b": 6.445, "c": 7.64, "beta": 133}, "sites": [["Sc", "2a", 0, 0, 0], ["Ga", "2a", 0.0884, 0, 0.6671], ["Ga", "2a", 0.504, 0, 0.0043], ["Ga", "2a", 0.5812, 0, 0.6645], ["Ga", "4b", 0.2518, 0.2526, 0.5012], ["Ga", "4b", 0.338, 0.248, 0.1709], ["N", "2a", 0.1984, 0, 0.9997], ["N", "2a", 0.2771, 0, 0.6679], ["N", "2a", 0.6937, 0, 0.0023], ["N", "2a", 0.7623, 0, 0.6538], ["N", "4b", 0.027, 0.2599, 0.1763], ["N", "4b", 0.4406, 0.2518, 0.5021]], "relaxed_in": "r²SCAN", "starting_structure": "an ordered model of a disordered alloy, made by putting other elements into a structure from the Materials Project or the Crystallography Open Database and relaxing it with the learned potential PET-OMat"}, "ground_state": {"method": "r²SCAN", "program": "dft", "energy_above_hull_meV_per_atom": 71, "magnetic_order": "none"}, "notes_on_the_results": {"notes": ["The line at 509 cm⁻¹ is 86% as strong as the strongest, so a small error could make them change places.", "In the vibration at 711 cm⁻¹, with the largest move of an atom taken as 0.1 Å, the first-order changes of length include −0.01 to +0.05 Å for Ga–N (1.93 to 1.99 Å long, and changing most at 1.93) and −0.10 to −0.04 Å for Sc–N (2.04 to 2.07 Å long, and changing most at 2.04).", "With a least direct gap of only 2.57 eV in r²SCAN, the Raman strengths are rough, and in our test a gap of 1.2 eV gave ZnO the wrong strongest line. They grow fast as a gap narrows, so any error in the gap shows in them, and a laser of 2.33 eV that is near the real gap, or above it, gives other strengths, by resonance.", "Polar modes are given at their transverse frequencies, with only the Raman area that is scattered within about 15 cm⁻¹ of those. Their longitudinal and oblique waves scatter at other frequencies, up to 740 cm⁻¹, and are left out of the lines, the total and the shares.", "A separate calculation of its harmonic spectrum, by frozen waves, found no imaginary mode at its own wavevectors."]}, "run_times": {"this_property": ["r²SCAN DFPT Γ-point phonons, permittivity and Born charges with their ground state (16 atoms, 96 k-points, further k-points of its own for the field's response): 2.6 min on 4 vCPUs (AMD EPYC 9R45).", "r²SCAN DFPT Raman tensors and χ⁽²⁾ with their ground state (16 atoms, 4×4×4 k-mesh, 180-point k-mesh for the density and further k-points of its own for the field's response): 4.5 min on 16 vCPUs (AMD EPYC).", "Together these used 83 vCPU-minutes."]}}